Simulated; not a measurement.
{"formula": "BaMg2Sn2", "space_group": "P4/nmm", "property": "Mössbauer parameters", "of": {"nucleus": "119Sn"}, "method": {"name": "r²SCAN", "program": "dft", "known_error": "In our tests its isomer shifts missed 27 measured ones by 0.12 mm/s on average, and its splittings were typically a quarter off, and too large for tin(II)."}, "notes": ["The parameters are for atoms at rest. Velocities are for the γ ray of 23.87 keV. The splitting has the sign of eQVzz, for the excited level's tabulated quadrupole moment Q of −132 mb (Stone, IAEA, INDC(NDS)-0833, 2021). A site's number counts its element's sites in the structure's order.", "The isomer shift is against CaSnO₃ or SnO₂, from the density at the nucleus by a straight line that is fitted to the measured shifts of 27 sites. How well it ranks similar crystals hasn't been tested.", "Spin–orbit coupling is left out, which can move the gradients at and beside Sn. In our tests it moved some heavy elements' by next to nothing, and Bi's in Bi₂Se₃ by over half."], "structure": {"origin_choice": 2, "cell": {"a": 4.918, "c": 24.321}, "sites": [["Ba", "2c", 0.25, 0.25, 0.1287], ["Ba", "2c", 0.25, 0.25, 0.6205], ["Mg", "2a", 0.75, 0.25, 0], ["Mg", "2c", 0.25, 0.25, 0.4342], ["Mg", "4f", 0.75, 0.25, 0.2519], ["Sn", "2b", 0.75, 0.25, 0.5], ["Sn", "2c", 0.25, 0.25, 0.3179], ["Sn", "2c", 0.25, 0.25, 0.8151], ["Sn", "2c", 0.25, 0.25, 0.9341]], "relaxed_in": "r²SCAN", "starting_structure": "a calculated one from the Materials Project"}, "values": {"sites": {"Sn1": {"isomer_shift_mm_per_s": 2.23, "quadrupole_splitting_mm_per_s": 1.93, "Vzz_1e21_V_per_m2": -23.3, "asymmetry": 0, "Vzz_axis": "along c"}, "Sn2": {"isomer_shift_mm_per_s": 1.79, "quadrupole_splitting_mm_per_s": -0.18, "Vzz_1e21_V_per_m2": 2.14, "asymmetry": 0, "Vzz_axis": "along c (towards a neighbouring Mg)"}, "Sn3": {"isomer_shift_mm_per_s": 1.85, "quadrupole_splitting_mm_per_s": -1.49, "Vzz_1e21_V_per_m2": 18.0, "asymmetry": 0, "Vzz_axis": "along c (towards a neighbouring Sn)"}, "Sn4": {"isomer_shift_mm_per_s": 1.87, "quadrupole_splitting_mm_per_s": -1.23, "Vzz_1e21_V_per_m2": 14.9, "asymmetry": 0, "Vzz_axis": "along c (towards a neighbouring Sn)"}}, "mean_isomer_shift_mm_per_s": 1.94}, "ground_state": {"method": "r²SCAN", "program": "dft", "energy_above_hull_meV_per_atom": 0, "magnetic_order": "none"}, "notes_on_the_results": {"notes": ["By Löwdin's projections, Sn1's valence shell holds 1.62 s and 3.29 p electrons, of which the p orbital along the axis of Vzz holds 1.34 electrons, and the two across it 0.98 each on average; Sn3's valence shell holds 1.52 s and 3.67 p electrons, of which the p orbital along the axis of Vzz holds 1.00 electrons, and the two across it 1.34 each on average; Sn4's valence shell holds 1.54 s and 3.69 p electrons, of which the p orbital along the axis of Vzz holds 1.02 electrons, and the two across it 1.34 each on average. These counts move charge from anions to cations, so they compare only between sites with like neighbours, and to about 0.03 electron. In our tests such counts followed large changes of a gradient, but not always those of about 10%. In a few test crystals an s electron was worth about +3.6 mm/s of shift, and a p electron −0.4."]}, "run_times": {"this_property": ["r²SCAN single point with electric field gradients, 2 runs (20 atoms): 18 s (324 k-points) and 18 s (144 k-points) on 16 vCPUs (AMD EPYC).", "r²SCAN single point (20 atoms, 144 k-points): 20 s on 16 vCPUs (AMD EPYC).", "Together these used 15 vCPU-minutes."]}}